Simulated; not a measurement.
{"step": "SiClI3* → SiClI2* + I*", "face": "CoSi(100)", "about": "Part of a network of reactions for the thermal atomic layer deposition of CoSi on itself. The slab was cut from the crystal at rev-vdW-DF2's lattice (a = 4.419 Å), and is 7.5 Å thick, with its lowest 50% of atoms held and Co and Si outermost. In rev-vdW-DF2 it had the lowest surface energy, by only 1 to 3%, of 29 endings of 6 low-index faces that aren't polar, each in its smallest cell, at chemical potentials midway between those of the film's equilibria with its two neighbouring solids. In rev-vdW-DF2's tests of this slab with Cl, CO and an adatom, a finer k-mesh than the energies' moved an energy of adsorption by up to 0.008 eV (0.5%), a wider cell (where the site was the same) by 0.005 eV (0.3%), and more held layers by 0.01 eV (0.7%), where the percentages are of those energies' mean size. The clean slab has no moment in rev-vdW-DF2, but r²SCAN+rVV10 has a magnetic state that is 20 meV an atom lower, which isn't used.", "method": "Plane-wave PAW DFT in our DFT code. rev-vdW-DF2 made the structures and vibrations, from starts that learned potentials proposed, and r²SCAN+rVV10, optB88-vdW and RPBE are single points on those structures. optB88-vdW is close kin to rev-vdW-DF2, so their agreement shows little, and RPBE has no dispersion, so it binds large fragments too weakly. A star marks what is adsorbed. Each fragment is alone in its cell on a clean face, where a film that grows is crowded and rough. Energies are electronic, with no zero-point energy unless they say so. The slab is Co48Si48, with its lowest 48 atoms held, in a cell of 1.17 nm² by 25 Å, with a dipole correction. Its k-mesh is 2×2 shifted for structures and 3×3 for energies, which are extrapolated from a Gaussian smearing of 0.2 eV. Each energy had a search for lower electronic states. rev-vdW-DF2's also tested for a magnet, and the other methods have spin only where it found one. Wavenumbers are with the slab held still, so by the reduced mass the stretch of a bond to one of its atoms is too low, by up to about half where that atom is much the lighter. Reactants and products are each at their lowest found, and apart, from runs that aren't among those timed here. For a metal complex that any cycle doses, a whole silane, H2, O2, O3 and N2O, that is only among the forms in which it lands from the gas. Free molecules and solids were relaxed in rev-vdW-DF2 too, in cells and meshes of their own, and each method has one cutoff for them and the slab. Atoms count as bonded within 1.22 times the sum of their covalent radii plus 0.1 Å, and hollows of different stacking aren't told apart.", "search": "The learned potential PET-MAD began 18 scans and 40 guesses with the bonds half made, and refined the lowest, which it also tried at 24 other places. Another learned potential climbed from 32 copies of the lowest tops. DFT tried 2 of the lowest paths, and a lower one may exist. Moves between sites and conformers are taken to be faster than the step. One calculator jumped between all these structures, which is the likely cause of any warning on its trajectory's energy.", "known_errors": ["Against 15 barriers of small molecules on Ru, Rh, Ir and NiAl, derived from measurements (three are those of functionals that match molecular beams, one of them RPBE), the mean absolute error was 0.41 eV (46% of the mean size) in rev-vdW-DF2, 0.50 (55%) in r²SCAN+rVV10, 0.35 (39%) in optB88-vdW and 0.16 (18%) in RPBE. On average rev-vdW-DF2 put the 7 from the gas 0.56 eV (77%) too low, the 5 splittings on the surface 0.29 eV (31%) too low and the 3 recombinations 0.28 eV (22%) too high. In rev-vdW-DF2, 29 differences between them of over 0.2 eV (0.87 on average) were 58% off, and 86% had the right sign. So rev-vdW-DF2 missed our pass mark (0.2 eV and 25%, with differences under 50% off and 85% right in sign). RPBE met it. Trends between faces are barely tested. No measured case had a halogen, a precursor or a large ligand, or was on Mo or a silicide.", "A random 162 steps were searched again on PET-MAD alone, about three times as hard and from another seed. In rev-vdW-DF2 its top was over 0.1 eV lower (about 14% of a typical barrier) in 24, and that much higher in 11. Only 10 of the lower ones were converged saddles that lead to the products, and those were at most 0.5 eV lower.", "As a test of the program alone, VASP made r²SCAN+rVV10 single points on the same structures for 1099 steps of smaller fragments without spin. Its barriers differed from our DFT code's by a mean 0.004 eV (0.6% of their mean size), and by at most 0.03."], "outcome": "The top is a saddle that was converged on DFT's forces, with a negative curvature along its mode. DFT relaxations from its two sides gave the structures before and after it. Those could stop at 0.05 eV/Å, so either may be a shelf and no true minimum.", "top_above_the_reactants_eV": {"rev-vdW-DF2": 0.03, "r²SCAN+rVV10": 0.03, "optB88-vdW": 0.03, "RPBE": 0.03, "range": "0.00 eV, of values near zero (0.00 eV without RPBE)"}, "top_above_the_free_molecule_eV": {"rev-vdW-DF2": -2.88, "r²SCAN+rVV10": -3.03, "optB88-vdW": -2.9, "RPBE": -1.21, "range": "1.82 eV, 73% of their mean size (0.15 eV without RPBE)", "signs": "agree"}, "reaction_energy_eV": {"rev-vdW-DF2": -0.57, "r²SCAN+rVV10": -0.61, "optB88-vdW": -0.53, "RPBE": -0.68, "range": "0.15 eV, 25% of their mean size (0.08 eV without RPBE)", "signs": "agree"}, "rates": {"about": "By transition-state theory, at kT/h over the highest in free energy of the top and the two sides, with no tunnelling, diffusion or count of equivalent paths. Where two fragments meet, a constant is per site, and is to be multiplied by both coverages. The adsorbate's atoms vibrate harmonically on a rigid slab, with imaginary modes and those under 50 cm⁻¹ raised to that, which understates the entropy of what is loosely bound.", "°C": [200, 300, 400], "forward": {"rev-vdW-DF2_zero_point_change_to_the_top_eV": 0.0, "rev-vdW-DF2_prefactor_over_the_top_at_300_°C_per_s": "1.5e+12", "log10_rate_constant_per_s": {"rev-vdW-DF2": [11.9, 11.9, 12.0], "r²SCAN+rVV10": [11.9, 11.9, 12.0], "optB88-vdW": [11.9, 12.0, 12.0], "RPBE": [11.8, 11.9, 11.9], "range": [0.1, 0.1, 0.1], "range_without_RPBE": [0.0, 0.1, 0.0]}}, "backward": {"rev-vdW-DF2_zero_point_change_to_the_top_eV": 0.0, "rev-vdW-DF2_prefactor_over_the_top_at_300_°C_per_s": "8.4e+11", "log10_rate_constant_per_s": {"rev-vdW-DF2": [5.5, 6.6, 7.4], "r²SCAN+rVV10": [5.1, 6.3, 7.2], "optB88-vdW": [6.0, 7.0, 7.7], "RPBE": [4.3, 5.6, 6.5], "range": [1.7, 1.4, 1.2], "range_without_RPBE": [0.9, 0.7, 0.5]}}, "from_the_gas": {"about": "Of an ideal gas that is trapped at every collision, and then either leaves or takes this step, on 15 sites a nm².", "collisions_per_site_and_s_at_10_Pa": [3800.0, 3500.0, 3200.0], "log10_chance_per_collision": {"rev-vdW-DF2": [0.0, 0.0, 0.0], "r²SCAN+rVV10": [0.0, 0.0, 0.0], "optB88-vdW": [0.0, 0.0, 0.0], "RPBE": [0.0, 0.0, 0.0], "range": [0.0, 0.0, 0.0], "range_without_RPBE": [0.0, 0.0, 0.0]}}}, "in_rev-vdW-DF2": {"apart": {"SiClI3*": "Si to 1 Si; I to 1 Co (×3)", "SiClI2*": "Si to 1 Co; I to 1 Co (×2)", "I*": "I to 1 Co and 1 Si"}, "along_the_path": {"before": {"eV_against_the_top_on_the_structures_mesh": -0.03, "parting_Si2–I5_Å": 3.0, "bonded": "Si to 1 Si; I to 1 Co (×3)"}, "top": {"eV_against_the_top_on_the_structures_mesh": 0.0, "parting_Si2–I5_Å": 3.52, "bonded": "Si to 1 Si; I to 1 Co (×2); I to 1 Co and 1 Si"}, "after": {"eV_against_the_top_on_the_structures_mesh": -0.01, "parting_Si2–I5_Å": 3.79, "bonded": "Si to 1 Si; I to 1 Co (×2); I to 1 Co and 1 Si"}}, "at_the_top": {"bonds_to_the_slab_Å": {"Si2–Si(s)": [2.49], "I3–Co(s)": [2.57], "I4–Co(s)": [2.56], "I5–Co(s)": [2.54], "I5–Si(s)": [3.09]}, "own_bonds_Å": {"Cl1–Si2": 2.09, "Si2–I3": 2.67, "Si2–I4": 2.63}, "bader_charge_e": -0.44, "bader_charges_e": {"Cl1": -0.72, "Si2": 1.09, "I3": -0.24, "I4": -0.27, "I5": -0.31}, "work_function_eV": {"clean": 4.79, "with_it": 5.02}, "d_band_centre_of_the_bonded_atoms_when_clean_eV": -1.05, "largest_move_of_a_slab_atom_Å": 0.15, "wavenumbers_cm-1": "22i 28 38 51 54 70 86 98 102 114 122 143 238 282 485", "structure_Å": "Cl1 0.00 0.00 4.21; Si2 -0.42 -0.76 2.31; I3 -0.28 -3.42 2.55; I4 -3.04 -0.52 2.49; I5 3.05 -1.31 2.48; Si(s) 0.46 0.07 0.13; Co(s) -0.49 -4.03 0.06; Co(s) -3.58 -0.94 0.03; Si(s) 3.66 -3.05 0.00; Co(s) 2.65 -0.98 -0.01"}}, "run_times": ["a search for a fragment's poses with the learned potential PET-MAD (101 atoms): 773 s on 16 vCPUs (AMD EPYC).", "a search for a step's saddles with the learned potential PET-MAD (101 atoms): 700 s on 16 vCPUs (AMD EPYC).", "rev-vdW-DF2 search for a saddle and its ends in our DFT code, with the learned potential PET-MAD choosing the steps (101 atoms): 398 s on 16 vCPUs (AMD EPYC).", "rev-vdW-DF2 relaxation of a slab in our DFT code (96 atoms): 26 s on 16 vCPUs (AMD EPYC).", "rev-vdW-DF2 single point on a slab in our DFT code, with a search for lower electronic states, 3 runs (96 to 101 atoms): 18 to 649 s each on 16 vCPUs (AMD EPYC, Intel Xeon).", "r²SCAN+rVV10 single point on a slab in our DFT code, with a search for lower electronic states, 2 runs (96 to 101 atoms): 173 to 174 s each on 16 vCPUs (AMD EPYC).", "optB88-vdW single point on a slab in our DFT code, with a search for lower electronic states, 2 runs (96 to 101 atoms): 42 to 52 s each on 16 vCPUs (AMD EPYC).", "RPBE single point on a slab in our DFT code, with a search for lower electronic states, 2 runs (96 to 101 atoms): 36 to 69 s each on 16 vCPUs (AMD EPYC, Intel Xeon).", "searches for saddles and their ends with a learned potential, and not DFT (101 atoms): 9 s on one shared H100.", "rev-vdW-DF2 force constants of an adsorbate by finite differences in our DFT code (101 atoms): 700 s on 16 vCPUs (AMD EPYC)."]}